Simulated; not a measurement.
{"reaction": "SnCl3(NEt2) → SnCl3 + NEt2", "what": "Loss of NEt2 from trichloro(diethylamido)tin as a radical, in the gas", "ligands": {"NEt2": "diethylamido"}, "about": "Each species is calculated as one uncharged molecule in vacuum, in its lowest form found, whatever its form in a real solid, liquid or vapour. Molecules are chosen to fill series, and some have never been made.", "series": ["Loss of NEt2 from MCl3(NEt2) as a radical, in the gas", "Loss of X from SnCl3X as a radical, in the gas", "Loss of NEt2 from Sn(NEt2)Z3 as a radical, in the gas"], "method": {"program": "The DFT code, in Gaussian basis sets, with all electrons and scalar relativity (X2C).", "structures": "Shapes, conformers and spins were searched with the learned potential OrbMol-v2. The lowest few of each spin were then relaxed in PBE0-D3(BJ), which also gave the harmonic vibrations. That used x2c-TZVPPall on C and H, and the energies' basis on other atoms.", "energies": "Single points on those structures, each with a search for lower electronic states, in x2c-TZVPPall (quadruple zeta from K on) with added diffuse functions, and with no counterpoise correction. Open shells are unrestricted, and so is a singlet where that lowers it. Each species has the spin that is lowest in ωB97M-V, which is the main method. ωB97M(2) is a double hybrid.", "CCSD(T)": "On restricted Hartree–Fock orbitals, in x2c-TZVPPall, plus MP2's change on going to x2c-QZVPPall with added diffuse functions. Hf to Hg instead have cc-pwCVTZ-PP and cc-pwCVQZ-PP, with core potentials. The valence is correlated, with any shells just under it, and the rest is frozen. It isn't extrapolated to a complete basis.", "thermal_terms": "An ideal gas at 1 bar, of rigid rotors with PBE0-D3(BJ)'s unscaled harmonic vibrations. The entropy of modes under about 100 cm⁻¹ is damped by Grimme's formula. Only one conformer counts, so entropies and free energies of floppy molecules are rough. All the methods share these terms, and the spin–orbit shift.", "charges_and_bond_orders": "Intrinsic charges and spin populations come from the DFT code's own form of intrinsic atomic orbitals, and bond orders are Wiberg–Mayer indices in similar orbitals.", "spin_orbit_coupling": "Its shift is that of self-consistent two-component PBE0, in a triple-zeta basis with spin–orbit core potentials on heavy atoms. A light degenerate radical has its first-order lowering instead, and a free F, Cl or Br atom has its hydride's shift plus that lowering (an atom's from the DFT code's built-in PBE atom)."}, "check_against_measurements": "This reaction counts as unchecked, as the check had too few cases like it. On 36 measured main-group bond enthalpies (nearly all to H, halogens or alkyls, and none of them to Ga or In), ωB97M-V is off by a mean of 10 kJ/mol (3.1%), and passes the marks that were set beforehand.", "check_of_the_search": "Of 139 random reactions that were searched again, with 2.5 times the effort and other random starts, 0 of 263 species and 2 of 32 saddles came out over 4 kJ/mol lower. The largest fall in a barrier was 41 kJ/mol (13%). The reaction enthalpies moved by a mean of 0.1 kJ/mol (0.04%). That leaves out 1 whose repeat hadn't ended.", "products_less_reactants": {"enthalpy_at_298_K_kJ_per_mol": {"ωB97M-V": 246.5, "PBE0-D3(BJ)": 231.0, "r²SCAN-D4": 216.3, "ωB97M(2)": 259.5, "CCSD(T)": 259.6}, "agreement": "The 5 values agree on its sign. They span 43 kJ/mol, or 18% of ωB97M-V's.", "its_parts_kJ_per_mol": {"ωB97M-V electronic energy": 258.7, "spin–orbit shift": -0.1, "PBE0-D3(BJ) zero-point energy": -13.3, "heating to 298 K": 1.2}, "PBE0-D3(BJ)_entropy_at_298_K_J_per_mol_K": 190, "ωB97M-V_Gibbs_energy_at_1_bar_kJ_per_mol": {"298 K": 190, "500 K": 150, "700 K": 111}, "D3(BJ)_dispersion's_part_of_PBE0's_value_kJ_per_mol": 24.2}, "the_broken_bond_in_PBE0-D3(BJ)": {"ligand": "NEt2", "distances_Å": {"Sn–N": 2.004}, "bond_order": 0.84, "relaxed_force_constant_N_per_m": 263, "ligand's_intrinsic_charge_e": -0.25, "ligand's_Bader_charge_e": -0.4, "electronic_energy_to_part_the_unrelaxed_fragments_kJ_per_mol": 256, "their_relaxation_afterwards_kJ_per_mol": {"the rest": -1, "the ligand": -13}}, "ceilings_on_the_rate": {"method": "A rough ceiling, as no path was searched: the equilibrium constant, times the rate at which the two products would rejoin if every collision of hard spheres 5 Å across did so, and at most kT/h. A barrier to rejoining, a change of spin or the need to line up makes the real rate lower, perhaps by powers of ten. It's the forward rate alone, in the high-pressure limit, so a small molecule at a reactor's pressure can be far slower, and a surface far faster. The rates aren't checked against measurements, and an error of 10 kJ/mol changes one 8-fold at 300 °C. The methods share their entropies, whose error can be tenfold too, and isn't in the spread.", "200 °C": {"log10_of_the_rate_per_s": {"ωB97M-V": -7.4, "PBE0-D3(BJ)": -5.7, "r²SCAN-D4": -4.1, "ωB97M(2)": -8.9, "CCSD(T)": -8.9}, "spread_across_methods_in_powers_of_ten": 4.8, "in_ωB97M-V": {"set_by": "the products' parting", "ΔH_kJ_per_mol": 245, "log10_of_the_prefactor_of_exp(−ΔH/RT)_per_s": 19.6}}, "300 °C": {"log10_of_the_rate_per_s": {"ωB97M-V": -2.7, "PBE0-D3(BJ)": -1.3, "r²SCAN-D4": 0.1, "ωB97M(2)": -3.9, "CCSD(T)": -3.9}, "spread_across_methods_in_powers_of_ten": 3.9, "in_ωB97M-V": {"set_by": "the products' parting", "ΔH_kJ_per_mol": 244, "log10_of_the_prefactor_of_exp(−ΔH/RT)_per_s": 19.5}}, "400 °C": {"log10_of_the_rate_per_s": {"ωB97M-V": 0.6, "PBE0-D3(BJ)": 1.8, "r²SCAN-D4": 3.0, "ωB97M(2)": -0.4, "CCSD(T)": -0.4}, "spread_across_methods_in_powers_of_ten": 3.4, "in_ωB97M-V": {"set_by": "the products' parting", "ΔH_kJ_per_mol": 242, "log10_of_the_prefactor_of_exp(−ΔH/RT)_per_s": 19.4}}}, "species": [{"species": "SnCl3(NEt2)", "name": "trichloro(diethylamido)tin", "formula": "C4H10Cl3NSn", "spin": "singlet", "starts_relaxed": {"by the learned potential": 32, "by DFT, until clearly higher": 3}, "in_PBE0-D3(BJ)": {"bonds_to_the_centre": [{"ligand": "Cl", "count": 2, "distances_Å": {"Sn–Cl": 2.304}, "bond_order": 0.84, "relaxed_force_constant_N_per_m": 236, "ligand's_intrinsic_charge_e": -0.35}, {"ligand": "Cl", "count": 1, "distances_Å": {"Sn–Cl": 2.321}, "bond_order": 0.79, "relaxed_force_constant_N_per_m": 218, "ligand's_intrinsic_charge_e": -0.37}, {"ligand": "NEt2", "count": 1, "distances_Å": {"Sn–N": 2.004}, "bond_order": 0.84, "relaxed_force_constant_N_per_m": 263, "ligand's_intrinsic_charge_e": -0.25}], "angles_degrees": {"Cl–Sn–Cl": [106, 108], "Cl–Sn–N": [109, 113, 114]}, "centre's_charge_e": {"intrinsic": 1.32, "Bader": 2.07}, "dipole_moment_D": 3.51, "highest_filled_level_eV": -7.08, "orbital_gap_eV": 4.87, "zero_point_energy_kJ_per_mol": 374.1, "entropy_at_298_K_J_per_mol_K": 495, "strongest_harmonic_infrared_bands_[cm⁻¹,km/mol]": [[382, 79], [389, 60], [1214, 45], [2995, 46], [3115, 61]], "atoms_Å": "Sn 0.000 0.000 0.000; Cl -1.785 -1.358 -0.526; Cl -0.859 1.773 1.205; Cl 1.361 -1.242 1.412; C 2.528 2.435 -0.683; C 1.332 2.116 -1.566; N 0.936 0.714 -1.622; C 1.907 -0.165 -2.257; C 1.359 -1.554 -2.496; H 2.752 3.502 -0.718; H 3.422 1.896 -0.999; H 2.325 2.174 0.359; H 0.471 2.704 -1.240; H 1.539 2.422 -2.598; H 2.847 -0.236 -1.693; H 2.157 0.297 -3.220; H 0.428 -1.518 -3.062; H 2.082 -2.155 -3.048; H 1.169 -2.086 -1.557"}}, {"species": "SnCl3", "name": "tin trichloride", "formula": "Cl3Sn", "spin": "doublet", "⟨S²⟩_in_ωB97M-V": 0.755, "starts_relaxed": {"by the learned potential": 16, "by DFT, until clearly higher": 3}, "in_PBE0-D3(BJ)": {"bonds_to_the_centre": [{"ligand": "Cl", "count": 3, "distances_Å": {"Sn–Cl": 2.331}, "bond_order": 0.89, "relaxed_force_constant_N_per_m": 207, "ligand's_intrinsic_charge_e": -0.33}], "angles_degrees": {"Cl–Sn–Cl": [108]}, "centre's_charge_e": {"intrinsic": 1.0, "Bader": 1.58}, "centre's_intrinsic_spin_population": 0.59, "dipole_moment_D": 1.97, "highest_filled_level_eV": -7.72, "orbital_gap_eV": 2.65, "zero_point_energy_kJ_per_mol": 8.3, "entropy_at_298_K_J_per_mol_K": 348, "strongest_harmonic_infrared_bands_[cm⁻¹,km/mol]": [[118, 6], [345, 10], [366, 146]], "atoms_Å": "Sn 0.000 0.000 0.000; Cl -1.473 1.237 1.317; Cl 0.089 1.012 -2.099; Cl 2.119 0.175 0.958"}}, {"species": "NEt2", "name": "diethylaminyl radical", "formula": "C4H10N", "smiles": "CC[N]CC", "spin": "doublet", "⟨S²⟩_in_ωB97M-V": 0.754}], "run_times": ["search over shapes, conformers and spins, with the learned potential OrbMol-v2, 3 runs (4 to 19 atoms): 23 to 144 s each on 4 vCPUs (AMD EPYC).", "PBE0-D3(BJ) relaxations and vibrations, in the DFT code (19 atoms): 514 s on 8 vCPUs (AMD EPYC).", "single points in four functionals, with PBE0's charges and bond orders, in the DFT code (19 atoms): 196 s on 8 vCPUs (AMD EPYC).", "PBE0-D3(BJ) relaxations and vibrations, in the DFT code, 2 runs (4 to 15 atoms): 48 to 277 s each on 4 vCPUs (AMD EPYC).", "single points in four functionals, with PBE0's charges and bond orders, in the DFT code, 2 runs (4 to 15 atoms): 46 to 64 s each on 4 vCPUs (AMD EPYC).", "PBE0 single points without and with spin–orbit coupling, in the DFT code (19 atoms): 25 s on 8 vCPUs (AMD EPYC).", "CCSD(T) in a triple-zeta basis, and MP2 in a quadruple-zeta one, in the DFT code (19 atoms): 414 s on 32 vCPUs (AMD EPYC).", "PBE0 single points without and with spin–orbit coupling, in the DFT code, 2 runs (4 to 15 atoms): 43 to 57 s each on 4 vCPUs (AMD EPYC).", "CCSD(T) in a triple-zeta basis, and MP2 in a quadruple-zeta one, in the DFT code (4 atoms): 57 s on 8 vCPUs (AMD EPYC).", "CCSD(T) in a triple-zeta basis, and MP2 in a quadruple-zeta one, in the DFT code (15 atoms): 129 s on 16 vCPUs (AMD EPYC).", "PBE0-D3(BJ) single points of the two unrelaxed fragments, in the DFT code (15 atoms): 8 s on 8 vCPUs (AMD EPYC)."]}